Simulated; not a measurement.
{"formula": "CaMg8Ga4", "space_group": "I4/mmm", "property": "relaxed structure and formation energy", "method": {"name": "r²SCAN", "program": "dft", "known_error": "On alloys and other crystals with few anions or none in our tests, it missed measured formation enthalpies by 0.05 eV per atom and volumes by 1.5% on average. Its competing phases and elements may have used any of our builds. Put on one zero, their energies agreed within 0.13 meV per atom in nine of ten, but about one magnetic run in fifty ended in another state."}, "notes": ["A learned potential took the relaxation's first steps, and DFT finished it. No distortion of lower symmetry was looked for, except any that an order of spins or orbitals brings, so the crystal may be unstable against one.", "The hull is built from a list of measured and predicted phases of these elements, in the same method. Most of those were relaxed by a learned potential and then loosely by DFT, which in a few left the potential's cell as it was.", "The states at the Fermi level are averaged over about 0.1 eV.", "A label such as Mg1 counts that element's sites, in the structure's order.", "The formation energy is relative to fcc Ca, hcp Mg and α-Ga.", "Our list of phases has no other structure of this formula, so none was compared."], "structure": {"cell": {"a": 9.778, "c": 5.684}, "sites": [["Ca", "2a", 0, 0, 0], ["Mg", "8i", 0.3492, 0, 0], ["Mg", "8j", 0.2838, 0.5, 0], ["Ga", "8f", 0.25, 0.25, 0.25]], "relaxed_in": "r²SCAN", "before_relaxation": {"source": "a calculated one from the Alexandria database", "space_group": "I4/mmm", "cell": {"a": 9.944, "c": 5.63}, "sites": [["Ca", "2a", 0, 0, 0], ["Mg", "8i", 0.3506, 0, 0], ["Mg", "8j", 0.2854, 0.5, 0], ["Ga", "8f", 0.25, 0.25, 0.25]]}}, "values": {"formation_energy_eV_per_atom": -0.17, "energy_above_hull_meV_per_atom": 46, "cohesive_energy_eV_per_atom": 2.26, "band_gap_eV": 0.0, "states_at_fermi_level_per_eV_per_atom": 0.34, "unenhanced_sommerfeld_coefficient_mJ_per_K2_per_mol_of_atoms": 0.81, "density_g_per_cm3": 3.14, "volume_Å3_per_atom": 20.9, "magnetic_order": "none", "dimensions_of_bonding": 3, "is_polar": false, "nearest_neighbours_Å": {"Ga–Ga": 2.84, "Mg–Ga": 2.85, "Mg–Mg": 2.95, "Ca–Mg": 3.41}, "neighbours": {"Ca": "12 Mg (4 at 3.41 and 8 at 3.54 Å) and 8 Ga at 3.74 Å", "Mg1": "9 Mg (5 at 2.95 to 3.14 and 4 at 3.52 Å), 4 Ga at 2.99 Å and 1 Ca at 3.41 Å", "Mg2": "4 Ga at 2.85 Å, 6 Mg (2 at 2.99, 2 at 3.13 and 2 at 3.14 Å) and 2 Ca at 3.54 Å [distorted icosahedron]", "Ga": "2 Ga at 2.84 Å, 8 Mg (4 at 2.85 and 4 at 2.99 Å) and 2 Ca at 3.74 Å [icosahedron]"}, "lowest_mixture_of_other_formulas": [{"formula": "Mg5Ga2", "space_group": "Ibam", "share_of_atoms": 0.538, "formation_energy_eV_per_atom": -0.142, "structure_is_from": "the Materials Project"}, {"formula": "CaMg2Ga2", "space_group": "I4/mmm", "share_of_atoms": 0.385, "formation_energy_eV_per_atom": -0.363, "structure_is_from": "Alexandria"}, {"formula": "Mg", "share_of_atoms": 0.077}], "energy_above_that_mixture_meV_per_atom": 46}, "notes_on_the_results": {"notes": ["The relaxed crystal is itself among the listed phases, one from Alexandria.", "No moments survive from a start with parallel spins."]}, "run_times": {"relaxation_and_ground_state": ["The learned potential PET-MAD, first guess at the structure, which DFT may not use (13 atoms): 12 s on 4 vCPUs (AMD EPYC).", "r²SCAN single point, 4 runs (13 atoms): from 15 s (160 k-points, light settings) to 19 s (160 k-points, spin-polarised, light settings) on 4 vCPUs (AMD EPYC), summing to 70 s.", "r²SCAN relaxation (13 atoms, 160 k-points, 4 steps): 9 s on 16 vCPUs (AMD EPYC).", "r²SCAN single point with band energies (13 atoms, 160 k-points, bands at 84 k-points): 7 s on 16 vCPUs (AMD EPYC).", "Together these used 9.7 vCPU-minutes."]}}